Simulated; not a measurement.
{"step": "SiI2OCH3* → SiIOCH3* + I*", "face": "HfSi(210)", "about": "Part of a network of reactions for the thermal atomic layer deposition of HfSi on itself. The slab was cut from the crystal at rev-vdW-DF2's lattice (a = 6.878, b = 3.778, c = 5.234 Å), and is 6.0 Å thick, with its lowest 42% of atoms held and Si outermost. In rev-vdW-DF2 it had the lowest surface energy of 39 endings of 9 low-index faces that aren't polar, each in its smallest cell, at chemical potentials midway between those of the film's equilibria with its two neighbouring solids. In rev-vdW-DF2's tests of this slab with Cl, CO and an adatom, a finer k-mesh than the energies' moved an energy of adsorption by up to 0.004 eV (0.2%), a wider cell (where the site was the same) by 0.009 eV (0.5%), and more held layers by 0.07 eV (4.1%), where the percentages are of those energies' mean size.", "method": "Plane-wave PAW DFT in our DFT code. rev-vdW-DF2 made the structures and vibrations, from starts that learned potentials proposed, and r²SCAN+rVV10, optB88-vdW and RPBE are single points on those structures. optB88-vdW is close kin to rev-vdW-DF2, so their agreement shows little, and RPBE has no dispersion, so it binds large fragments too weakly. A star marks what is adsorbed. Each fragment is alone in its cell on a clean face, where a film that grows is crowded and rough. Energies are electronic, with no zero-point energy unless they say so. The slab is Hf24Si24, with its lowest 20 atoms held, in a cell of 1.07 nm² by 25 Å, with a dipole correction. Its k-mesh is 2×2 shifted for structures and 3×3 for energies, which are extrapolated from a Gaussian smearing of 0.2 eV. Each energy had a search for lower electronic states. rev-vdW-DF2's also tested for a magnet, and the other methods have spin only where it found one. Wavenumbers are with the slab held still, so by the reduced mass the stretch of a bond to one of its atoms is too low, by up to about half where that atom is much the lighter. Reactants and products are each at their lowest found, and apart, from runs that aren't among those timed here. Atoms count as bonded within 1.22 times the sum of their covalent radii plus 0.1 Å, and hollows of different stacking aren't told apart.", "search": "The learned potential PET-MAD began 18 scans and 40 guesses with the bonds half made, and refined the lowest, which it also tried at 24 other places. Another learned potential climbed from 32 copies of the lowest tops. DFT tried 2 of the lowest paths, and a lower one may exist. Moves between sites and conformers are taken to be faster than the step. One calculator jumped between all these structures, which is the likely cause of any warning on its trajectory's energy.", "known_errors": ["Against 15 barriers of small molecules on Ru, Rh, Ir and NiAl, derived from measurements (three are those of functionals that match molecular beams, one of them RPBE), the mean absolute error was 0.41 eV (46% of the mean size) in rev-vdW-DF2, 0.50 (55%) in r²SCAN+rVV10, 0.35 (39%) in optB88-vdW and 0.16 (18%) in RPBE. On average rev-vdW-DF2 put the 7 from the gas 0.56 eV (77%) too low, the 5 splittings on the surface 0.29 eV (31%) too low and the 3 recombinations 0.28 eV (22%) too high. In rev-vdW-DF2, 29 differences between them of over 0.2 eV (0.87 on average) were 58% off, and 86% had the right sign. So rev-vdW-DF2 missed our pass mark (0.2 eV and 25%, with differences under 50% off and 85% right in sign). RPBE met it. Trends between faces are barely tested. No measured case had a halogen, a precursor or a large ligand, or was on Mo or a silicide.", "A random 162 steps were searched again on PET-MAD alone, about three times as hard and from another seed. In rev-vdW-DF2 its top was over 0.1 eV lower (about 14% of a typical barrier) in 24, and that much higher in 11. Only 10 of the lower ones were converged saddles that lead to the products, and those were at most 0.5 eV lower.", "As a test of the program alone, VASP made r²SCAN+rVV10 single points on the same structures for 1099 steps of smaller fragments without spin. Its barriers differed from our DFT code's by a mean 0.004 eV (0.6% of their mean size), and by at most 0.03."], "outcome": "The top is a saddle that was converged on DFT's forces, with a negative curvature along its mode. DFT relaxations from its two sides gave the structures before and after it. Those could stop at 0.05 eV/Å, so either may be a shelf and no true minimum.", "top_above_the_reactants_eV": {"rev-vdW-DF2": 0.09, "r²SCAN+rVV10": 0.13, "optB88-vdW": 0.09, "RPBE": -0.02, "range": "0.15 eV, of values near zero (0.04 eV without RPBE)"}, "reaction_energy_eV": {"rev-vdW-DF2": -0.25, "r²SCAN+rVV10": -0.22, "optB88-vdW": -0.24, "RPBE": -0.18, "range": "0.07 eV, 31% of their mean size (0.03 eV without RPBE)", "signs": "agree"}, "rates": {"about": "By transition-state theory, at kT/h over the highest in free energy of the top and the two sides, with no tunnelling, diffusion or count of equivalent paths. Where two fragments meet, a constant is per site, and is to be multiplied by both coverages. The adsorbate's atoms vibrate harmonically on a rigid slab, with imaginary modes and those under 50 cm⁻¹ raised to that, which understates the entropy of what is loosely bound.", "°C": [200, 300, 400], "forward": {"rev-vdW-DF2_zero_point_change_to_the_top_eV": -0.02, "rev-vdW-DF2_prefactor_over_the_top_at_300_°C_per_s": "2.1e+13", "log10_rate_constant_per_s": {"rev-vdW-DF2": [12.5, 12.7, 12.8], "r²SCAN+rVV10": [12.1, 12.4, 12.5], "optB88-vdW": [12.5, 12.7, 12.8], "RPBE": [13.0, 13.1, 13.1], "range": [0.9, 0.7, 0.6], "range_without_RPBE": [0.4, 0.3, 0.3]}}, "backward": {"rev-vdW-DF2_zero_point_change_to_the_top_eV": 0.0, "rev-vdW-DF2_prefactor_over_the_top_at_300_°C_per_s": "9.9e+12", "log10_rate_constant_per_s": {"rev-vdW-DF2": [9.4, 10.0, 10.5], "r²SCAN+rVV10": [9.4, 10.0, 10.5], "optB88-vdW": [9.4, 10.1, 10.5], "RPBE": [10.6, 11.1, 11.4], "range": [1.2, 1.1, 0.9], "range_without_RPBE": [0.0, 0.1, 0.0]}}}, "in_rev-vdW-DF2": {"apart": {"SiI2OCH3*": "O to 1 Hf; Si to 2 Hf; I to 1 Hf", "SiIOCH3*": "O to 1 Hf; Si to 2 Hf; I to 1 Hf", "I*": "I to 1 Hf"}, "along_the_path": {"before": {"eV_against_the_top_on_the_structures_mesh": -0.07, "parting_Si6–I8_Å": 2.81, "bonded": "Si to 1 Hf; I to 1 Hf (×2)"}, "top": {"eV_against_the_top_on_the_structures_mesh": 0.0, "parting_Si6–I8_Å": 3.52, "bonded": "Si to 1 Hf; I to 1 Hf (×2)"}, "after": {"eV_against_the_top_on_the_structures_mesh": -0.1, "parting_Si6–I8_Å": 4.5, "bonded": "Si to 2 Hf and 1 Si; I to 1 Hf (×2)"}}, "at_the_top": {"bonds_to_the_slab_Å": {"Si6–Hf(s)": [2.58], "I7–Hf(s)": [2.97], "I8–Hf(s)": [2.83]}, "own_bonds_Å": {"C1–H2": 1.1, "C1–H3": 1.1, "C1–H4": 1.1, "C1–O5": 1.43, "O5–Si6": 1.63, "Si6–I7": 2.69}, "bader_charge_e": -0.79, "bader_charges_e": {"C1": 0.49, "H2": 0.03, "H3": 0.03, "H4": 0.03, "O5": -1.37, "Si6": 1.0, "I7": -0.46, "I8": -0.54}, "work_function_eV": {"clean": 4.4, "with_it": 4.31}, "d_band_centre_of_the_bonded_atoms_when_clean_eV": 1.4, "largest_move_of_a_slab_atom_Å": 0.23, "wavenumbers_cm-1": "38i 22 31 37 51 57 75 95 108 115 155 165 212 323 718 1087 1135 1151 1428 1441 1445 2937 3007 3031", "structure_Å": "C1 0.00 0.00 4.34; H2 0.71 0.68 4.84; H3 0.31 -1.04 4.51; H4 -1.01 0.16 4.76; O5 0.02 0.31 2.95; Si6 -0.87 -0.19 1.66; I7 -1.98 -2.45 2.59; I8 -3.82 1.47 2.62; Hf(s) -0.90 0.27 -0.87; Hf(s) -1.56 -2.98 -0.30; Hf(s) -3.93 1.67 -0.20"}}, "run_times": ["a search for a fragment's poses with the learned potential PET-MAD (56 atoms): 402 s on 16 vCPUs (AMD EPYC).", "a search for a step's saddles with the learned potential PET-MAD (56 atoms): 531 s on 16 vCPUs (AMD EPYC).", "rev-vdW-DF2 search for a saddle and its ends in our DFT code, with the learned potential PET-MAD choosing the steps (56 atoms): 718 s on 16 vCPUs (Intel Xeon).", "rev-vdW-DF2 relaxation of a slab in our DFT code (48 atoms): 69 s on 16 vCPUs (Intel Xeon).", "rev-vdW-DF2 single point on a slab in our DFT code, with a search for lower electronic states, 3 runs (48 to 56 atoms): 46 to 614 s each on 16 vCPUs (AMD EPYC, Intel Xeon).", "r²SCAN+rVV10 single point on a slab in our DFT code, with a search for lower electronic states, 2 runs (48 to 56 atoms): 94 to 263 s each on 16 vCPUs (AMD EPYC, Intel Xeon).", "optB88-vdW single point on a slab in our DFT code, with a search for lower electronic states, 2 runs (48 to 56 atoms): 55 to 69 s each on 16 vCPUs (AMD EPYC, Intel Xeon).", "RPBE single point on a slab in our DFT code, with a search for lower electronic states, 2 runs (48 to 56 atoms): 33 to 62 s each on 16 vCPUs (AMD EPYC, Intel Xeon).", "searches for saddles and their ends with a learned potential, and not DFT (56 atoms): 46 s on one shared H100.", "rev-vdW-DF2 force constants of an adsorbate by finite differences in our DFT code, 2 runs (56 atoms): 286 to 672 s each on 16 vCPUs (AMD EPYC, Intel Xeon)."]}